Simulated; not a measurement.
{"formula": "MgAg", "space_group": "Pm-3m", "property": "surface energy and work function", "of": {"face": "(1 1 1)", "termination": "half a plane of Ag, with Mg at 0.95 Å beneath it as cut"}, "method": {"name": "r²SCAN on a slab", "program": "dft", "known_error": "In our r²SCAN tests, work functions were 0.2 eV too low on average and up to 0.7 (37 faces of 16 crystals), and five elements' mean surface energies within 21% of measurement; compounds' are untested."}, "notes": ["The surface stress is rough: in our test on one face of a metal, it went from 0.8 to 1.9 N/m with the mesh and the thickness.", "The cut leaves half of one plane on each side, and a face that ends in a whole plane can have very different values.", "The cut breaks 31.7 Mg–Ag (2.86 Å), 15.9 Ag–Ag (3.30 Å) and 15.9 Mg–Mg (3.30 Å) bonds per nm², for the two new faces together.", "The slab is bare and stoichiometric. A learned potential (PET-OMat) chose its cut and starting positions, from which r²SCAN relaxed it. A reconstruction may have been missed, and no other thickness was tried."], "values": {"surface_energy_J_per_m2": 1.08, "work_function_eV": 3.78, "tensile_surface_stress_averaged_over_directions_N_per_m": 0.8, "outer_atoms_move_out_from_slab_middle_A": {"Ag": -0.41}}, "structure": {"cell": {"a": 3.304}, "sites": [["Mg", "1a", 0, 0, 0], ["Ag", "1b", 0.5, 0.5, 0.5]], "relaxed_in": "r²SCAN", "starting_structure": "a measured one from the Crystallography Open Database", "slab": {"atoms": 32, "thickness_A": 15.3, "surface_cell": {"a": 4.67, "b": 8.09, "gamma": 90.0}}}, "ground_state": {"method": "r²SCAN", "program": "dft", "energy_above_hull_meV_per_atom": 0, "magnetic_order": "none"}, "notes_on_the_results": {"notes": ["Another cut of this face gives 1.12 J/m², as the mean of its two sides."]}, "run_times": {"this_property": ["The learned potential PET-OMat, first guess at the structure, which DFT may not use (2 atoms): 9 s on 4 vCPUs (AMD EPYC).", "The learned potential PET-OMat, screening and relaxations of candidate slabs, 3 runs (at most 112 atoms): from 17 s (1 face) to 36 s (7 faces) on 16 vCPUs, summing to 73 s.", "r²SCAN relaxation in a fixed cell, 5 runs (cell with vacuum): from 10 s (10 atoms, 121 k-points, 4 steps) to 33 s (32 atoms, 40 k-points, 4 steps) on 16 vCPUs (AMD EPYC), summing to 86 s.", "r²SCAN single point, 3 runs (cell with vacuum): from 15 s (14 atoms, 204 k-points) to 27 s (32 atoms, 84 k-points) on 16 vCPUs (AMD EPYC), summing to 67 s.", "r²SCAN single point, 7 runs: from 10 s (2 atoms, 5,780 k-points) to 49 s (4 atoms, 2,856 k-points) on 4 vCPUs (AMD EPYC), summing to 2.9 min.", "Together these used 73 vCPU-minutes.", "These runs were for 5 cuts of its faces together."]}}